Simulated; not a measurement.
{"formula": "SrFe2AsN", "space_group": "Cmcm", "property": "altermagnetism and spin splitting", "method": {"name": "r²SCAN", "program": "dft", "known_error": "Its classing of a given order agreed with a second analysis for all 137 antiferromagnets in our tests, so it is as sure as the calculated order and structure."}, "notes": ["The remaining notes are on the crystal's structure and ground state.", "r²SCAN can give a metal moments that are too large, or that the real one lacks, and can choose the wrong order."], "caution": "The crystal's structure or ground state is in some doubt; see the notes after the results.", "values": {"is_altermagnet": false, "largest_spin_moment_within_a_sphere_μB": 2.61, "best_other_order_less_best_altermagnet_meV_per_magnetic_atom": -182}, "structure": {"cell": {"a": 3.797, "b": 11.11, "c": 7.375}, "sites": [["Sr", "4c", 0, 0.4582, 0.25], ["Fe", "8f", 0, 0.1625, 0.0503], ["As", "4c", 0, 0.7317, 0.25], ["N", "4a", 0, 0, 0]], "relaxed_in": "r²SCAN", "starting_structure": "a calculated one, made by putting other elements into a structure from the Materials Project or the Crystallography Open Database and relaxing it with the learned potential PET-OMat"}, "ground_state": {"method": "r²SCAN", "program": "dft", "energy_above_hull_meV_per_atom": 37, "magnetic_order": "antiferromagnetic"}, "notes_on_the_results": {"notes": ["In the calculated order, spins are parallel out to 2.82 Å, and opposed in all of the Fe–Fe pairs at 2.95 Å and in all at 3.69 Å. The real crystal's pattern can be another.", "It isn't an altermagnet, since a translation takes one spin's atoms to the other's, which makes the two spins' bands the same at every k-point. Of the orders that were searched, the best altermagnet lies 182 meV per Fe higher. That compares the best order of each sort on the structure and k-points of the search's rougher runs, and so leaves out what each gains by relaxing.", "The remaining notes are on the crystal's structure and ground state.", "The ground state's bands, in r²SCAN, touch or overlap only slightly, and that functional can close a real gap."]}}